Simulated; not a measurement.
{"formula": "CuNi4S8", "space_group": "F-43m", "property": "optical response and colour of a metal", "method": {"name": "r²SCAN", "program": "dft", "known_error": "In our tests on 21 metals, its reflectance near 633 nm missed the measured one by 4 percentage points in the median, but by 19 to 28 in copper, TiN and AuAl₂, and in an earlier test by 38 in VN."}, "notes": ["The spectrum is that of independent particles, without local fields or spin–orbit coupling. The free electrons' damping isn't calculated, but taken as 0.1 eV. The transitions between bands are smeared by 0.1 eV, and their lifetimes, which would smooth peaks and dips, are left out.", "A reflectance is a flat surface's at normal incidence, and the colour is that of its mirror reflection in daylight. They and ε are means over polarisations. The film is free-standing and has that mean ε, and the sunlight is AM1.5G. The sphere is far smaller than the wavelength, and a value for a range is a mean over photon energy. The dip is the lowest clear local minimum from 390 to 750 nm, and its place is only rough.", "These are the figures of the magnetic order that is given, and can change much with that order. The plasma energy and colour can be far off if the moments are false.", "The lowest plasmon is taken as the first energy at which ε₁ rises through zero with an ε₂ under 2, or under 5 if that zero is sharp. The strongest peak of energy loss can lie far higher. Over 8 eV ε₁ often grazes zero, so the plasmon can be many eV wide, and another zero could have counted. Its energy hasn't been tested against measurement."], "caution": "The crystal's structure or ground state is in some doubt; see the notes after the results.", "values": {"unscreened_plasma_energy_of_free_electrons_eV": 2.47, "lowest_plasmon_eV": 21.51, "interband_onset_eV": null, "reflectance_percent": {"450 nm": 46, "550 nm": 51, "633 nm": 51, "650 nm": 52}, "permittivity_at_633_nm": {"ε1": 0.41, "ε2": 17}, "dip_in_reflectance": {"wavelength_nm": 490, "reflectance_percent": 43}, "interband_ε2": {"0.5 eV": 6.0, "0.75 eV": 12, "1 eV": 23, "1.25 eV": 26, "1.5 eV": 26, "2 eV": 17, "3 eV": 11, "5 eV": 4.3}, "colour_CIELAB": {"L*": 76, "a*": 1, "b*": 4, "C*": 5}, "sunlight_absorbed_by_an_opaque_piece_percent": 50, "daylight_through_a_10_nm_film_percent": 30, "absorption_of_a_small_sphere_in_water_um2_per_um3": {"400 to 700 nm": 19, "700 to 1350 nm": 4.6}, "mean_interband_ε2_from_800_to_2500_nm": 20}, "structure": {"cell": {"a": 9.47}, "sites": [["Cu", "4a", 0, 0, 0], ["Ni", "16e", 0.3774, 0.3774, 0.3774], ["S", "16e", 0.1364, 0.1364, 0.1364], ["S", "16e", 0.6138, 0.6138, 0.6138]], "relaxed_in": "r²SCAN", "starting_structure": "a calculated one from the Alexandria database"}, "ground_state": {"method": "r²SCAN", "program": "dft", "energy_above_hull_meV_per_atom": 52, "magnetic_order": "ferromagnetic", "kind_of_order_is_decided_in_this_method": false}, "notes_on_the_results": {"notes": ["The mean ε₁ first rises through zero at 0.51 eV, but with an ε₂ of 10 that is too damped to count as a plasmon. The lowest zero that is sharp, or has little loss, is the plasmon at 21.51 eV.", "Up to 8 eV, the mean ε₂ of the transitions between bands has a local peak of 27 at 1.4 eV. It is already over 1 at 0.3 eV, the lowest energy that is looked at, so no onset is given. A clear window, in which it stays under 1 just above the plasmon, is looked for only where the plasmon lies under 5 eV.", "Between 0.5 and 5 eV, a small sphere of it in water absorbs with its most prominent peak at 4.17 eV, where its cross-section for each volume is 74 μm² per μm³ and ε is −1.2 + 4.9i. The sphere's plasmon needs ε₁ near −3.5 and a small ε₂.", "The remaining notes are on the crystal's structure and ground state.", "The magnetic order is undecided, since the lowest states are too close to rank with confidence. DFT often gives a metal weak moments that the real one lacks, so this one's may not be real."]}, "run_times": {"this_property": ["r²SCAN single point with independent-particle optics (13 atoms, 432 k-points, 157 bands, k·p interpolation between the k-points, spin-polarised): 2.4 min on 4 vCPUs (AMD EPYC)."]}}